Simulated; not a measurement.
{"property": "XPS core-level shifts at a defect", "host": "zinc-blende ZnSe", "formula": "ZnSe", "space_group": "F-43m", "defect": "Cl on a site of Se next to Li on a site of Zn", "symbol": "Cl_Se–Li_Zn(0)", "charge": 0, "series": ["Core-level shifts of Li in zinc-blende ZnSe", "Core-level shifts of Cl in zinc-blende ZnSe", "Core-level shifts of the host's atoms around a guest on a site of Se next to Li on a site of Zn in zinc-blende ZnSe"], "method": "Every value is calculated by DFT, and not measured, in the plane-wave PAW program VASP 6.6.1. The cell has 216 sites, on a lattice from r²SCAN in our DFT code, with one mean-value k-point, a cutoff of 320 eV, a finer grid for the density than usual and the PAW files Cl_GW, Li_GW, Se_GW and Zn. The start is the lowest state of this charge in an earlier search of many sites, shapes and spins, in r²SCAN and HSE06. Its relaxation is in the meta-GGA r²SCAN, as a closed shell. That state's bonds, charges and core levels are used to choose at most three atoms, within 5.5 Å of the defect. On that structure, r²SCAN, the screened hybrid HSE06 and the GGA PBEsol give each one's binding energy as the difference of two total energies (ΔSCF), without and with a whole core hole. Its electron leaves the cell, the valence electrons relax, and the atoms and the other core electrons are held. The hole has no spin, and there is no spin–orbit coupling. Such an energy holds a constant of the PAW file, so only its shift is given, from a reference in the same supercell. Our own code aligns each cell with the perfect one by its far atoms' core levels, and takes out the potential of a charged defect's images, as Kumagai and Oba's point charges (Phys. Rev. B 89, 195205) in the crystal's calculated static permittivity. Bader charges are from critic2, with the smooth valence density summed in the whole density's basins, so they can differ from all-electron ones. The warm-ups start from neutral atoms' density, which in a charged cell draws a harmless warning from VASP's mixer (BRMIX).", "definitions": "A positive shift is to a higher binding energy. It's that between two peaks of one sample, with one Fermi level, in the limit of few defects. A defect that moves the Fermi level also moves all the peaks together, which isn't counted. A charged defect's own potential is counted, with no screening by free carriers or by a nearby defect of the other sign. The initial-state part is from the Kohn–Sham core level in the ground state, and the screening part is the rest, which is negative where the electrons screen the hole better than at the reference. The final state is the one that an SCF with a closed shell reached, and there are no satellites, widths or intensities. Few atoms lie beside a dilute defect, so a shift doesn't show that its peak could be seen. A small v is a vacancy.", "lab_check": "This method missed its lab check, whose mark was a mean miss of 25%. On 36 shifts of a host's atom with one or two known bonds changed, r²SCAN's mean miss was 0.63 eV, or 56% of the measured shifts' mean size (59% in HSE06 and 52% in PBEsol). Of the 34 that were measured at 0.3 eV or more, it gave 33 the right sign and 1 almost no shift, but it gave the smaller shift of Si–H in silicon the wrong sign. All are lines of O, C, Si, Ge or As, so no metal's line was checked, and none was measured at a lone defect in a bulk crystal. They are of the same bond at a surface, at an interface or in a film, where its strain, screening and charge differ. Our shift was too large in 13 of the 14 where our defect was charged (mostly O–H), and too small in 15 of the 22 where it was neutral. On 6 shifts between two forms of a guest, mostly in heavily doped or implanted samples, r²SCAN's mean miss was 2.55 eV (89%), with every sign right. Most of that miss is from two shifts in SiO₂ between forms of opposite charge, which it made about 2.5 times too large.", "known_error": "In our tests in r²SCAN, a cell about twice as large moved 35 shifts at 16 charged defects by a mean 0.02 eV (1.5% of their mean size) and at most 0.08, and 12 shifts at 6 neutral ones by a mean 0.04 eV (6%) and at most 0.15, at a deep defect in silicon. A cutoff of 600 eV with harder PAW files for the light elements moved 20 shifts by a mean 0.01 eV (0.7%). Like atoms' core levels in the perfect cells differ by up to 0.04 eV, and mostly by under 0.01, so a shift of under 0.1 eV means little. Searching 61 defects again, with three times the random moves, found a lower state at 7 of their 183 stable charges (4%).", "lines": [{"line": "Li 1s", "atom": "Li1", "which": "the defect's own Li", "neighbours_in_r²SCAN": "1 Cl at 2.46 Å and 3 Se at 2.48 Å", "Bader_charge_in_r²SCAN_e": 0.86, "against": "the line of Li_Zn(-1) in the same crystal", "shift_eV": {"r²SCAN": 1.02, "HSE06": 1.06, "PBEsol": 0.97}, "agreement_between_methods": "The three methods agree on the sign. They span 0.09 eV, or 9% of their mean size.", "parts_in_r²SCAN_eV": {"initial_state": 0.82, "screening": 0.2}, "alignment_and_images_included_in_r²SCAN_eV": 0.24, "reference_sites_in_r²SCAN": [{"neighbours": "4 Se at 2.47 Å", "Bader_charge_e": 0.84}]}, {"line": "Cl 2p", "atom": "Cl2", "which": "the defect's own Cl", "neighbours_in_r²SCAN": "1 Li at 2.46 Å and 3 Zn at 2.57 to 2.58 Å", "Bader_charge_in_r²SCAN_e": -0.71, "against": "the line of Cl_Se(+1) in the same crystal", "shift_eV": {"r²SCAN": -0.26, "HSE06": -0.28, "PBEsol": -0.24}, "agreement_between_methods": "The three methods agree on the sign. They span 0.04 eV, or 15% of their mean size.", "parts_in_r²SCAN_eV": {"initial_state": -0.42, "screening": 0.16}, "alignment_and_images_included_in_r²SCAN_eV": -0.26, "reference_sites_in_r²SCAN": [{"neighbours": "4 Zn at 2.62 to 2.63 Å", "Bader_charge_e": -0.67}]}, {"line": "Se 3d", "atom": "Se5", "which": "the Se whose bonds the defect changes most, or one of several such, which is on or near a site of its own, 2.5 Å from the nearest part of the defect", "neighbours_in_r²SCAN": "3 Zn at 2.41 to 2.42 Å and 1 Li at 2.48 Å", "Bader_charge_in_r²SCAN_e": -0.9, "against": "the line of Se in the perfect crystal", "shift_eV": {"r²SCAN": -0.41, "HSE06": -0.43, "PBEsol": -0.39}, "agreement_between_methods": "The three methods agree on the sign. They span 0.04 eV, or 10% of their mean size.", "parts_in_r²SCAN_eV": {"initial_state": -0.52, "screening": 0.11}, "alignment_and_images_included_in_r²SCAN_eV": -0.02, "reference_sites_in_r²SCAN": [{"neighbours": "4 Zn at 2.45 Å", "Bader_charge_e": -0.8}]}], "structure_in_r²SCAN": {"shape": "One Li lies on a 4-fold site of Zn, with 1 Cl at 2.46 Å and 3 Se at 2.48 Å. One Cl lies on a 4-fold site of Se, with 1 Li at 2.46 Å and 3 Zn at 2.57 to 2.58 Å. Those two atoms are 2.46 Å apart.", "largest_force_eV_per_Å": 0.02, "triplet_above_the_closed_shell_at_this_structure_and_k_point_eV": 2.41, "nearest_and_most_shifted_atoms": {"columns": "atom, x, y and z (Å from the defect's middle), Bader charge (e), and initial-state shift (eV; Cl 2p, Li 1s, Se 3d and Zn 2p) from its own site in the perfect crystal, or for one of the defect's own atoms from its reference", "rows": ["Li1 0.710 0.711 -0.709 +0.86 +0.82", "Cl2 -0.710 -0.711 0.710 -0.71 -0.42", "Se3 -0.604 2.201 -2.200 -0.90 -0.52", "Se4 2.202 2.198 0.606 -0.90 -0.51", "Se5 2.199 -0.606 -2.199 -0.90 -0.52", "Zn6 0.901 -2.127 2.128 +0.84 +0.29", "Zn7 -2.131 -2.133 -0.901 +0.84 +0.29", "Zn8 -2.131 0.902 2.134 +0.84 +0.29", "Se9 -0.627 -3.451 3.453 -0.80 +0.15", "Se10 -3.451 -3.453 0.632 -0.80 +0.15", "Se11 -3.450 -0.630 3.455 -0.80 +0.15", "Zn12 -1.988 3.641 -0.861 +0.80 -0.11", "Zn13 0.865 3.640 1.990 +0.80 -0.11", "Zn14 -1.990 0.862 -3.640 +0.80 -0.11", "Zn15 3.642 -1.990 -0.861 +0.80 -0.11", "Zn16 0.862 -1.991 -3.642 +0.80 -0.11", "Zn17 3.605 0.773 -3.603 +0.80 -0.16", "Zn18 0.778 3.604 -3.604 +0.80 -0.16"]}, "references": {"Cl_Se(+1)": "One Cl lies on a 4-fold site of Se, with 4 Zn at 2.62 to 2.63 Å.", "Li_Zn(-1)": "One Li lies on a 4-fold site of Zn, with 4 Se at 2.47 Å."}, "primitive_cell_Å": ["2.8333 -2.8333 0.0000", "-2.8333 0.0000 -2.8333", "2.8333 2.8333 0.0000"], "supercell_matrix": [[-3, 0, 3], [-3, 0, -3], [-3, -6, -3]], "nearest_image_Å": 17}, "run_times": ["r²SCAN relaxation in VASP, with core levels and a triplet's single point, 3 runs (216 atoms): 1,691 to 2,944 s each on 16 vCPUs (AMD EPYC, Intel Xeon).", "r²SCAN relaxation of the perfect cell in VASP, with core levels (216 atoms): 1,270 s on 16 vCPUs (AMD EPYC).", "r²SCAN single point in VASP, and its Bader charges in critic2, 4 runs (216 atoms): 962 to 1,498 s each on 16 vCPUs (AMD EPYC, Intel Xeon).", "r²SCAN single points without a core hole and with each, in VASP, from a semilocal warm-up, 4 runs (216 atoms): 1,395 to 5,025 s each on 16 vCPUs (AMD EPYC, Intel Xeon).", "HSE06 single point without a core hole, in VASP, from a semilocal warm-up, 4 runs (216 atoms): 4,880 to 6,090 s each on 16 vCPUs (Intel Xeon).", "HSE06 single point with a core hole, in VASP, from a semilocal warm-up, 6 runs (216 atoms): 5,307 to 7,164 s each on 16 vCPUs (AMD EPYC, Intel Xeon).", "PBEsol single points without a core hole and with each, in VASP, from a semilocal warm-up, 4 runs (216 atoms): 709 to 1,623 s each on 16 vCPUs (AMD EPYC, Intel Xeon).", "PBEsol single point without a core hole, in VASP, from a semilocal warm-up (216 atoms): 450 s on 16 vCPUs (AMD EPYC)."]}